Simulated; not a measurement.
{"formula": "MgIn2SnAs4", "space_group": "I-42m", "property": "surface energy and band edges", "of": {"face": "(1 0 1)", "terminations": ["half a plane of As, with Mg at 0.69 Å beneath it as cut", "half a plane of As, with In at 0.67 Å, As at 1.33 Å and Sn at 2.03 Å beneath it as cut"]}, "method": {"name": "r²SCAN+rVV10 on a slab, with HSE06 for the band edges that are marked so", "program": "dft", "known_error": "We haven't tested such a face's values against measurement."}, "notes": ["The surface stress is rough: in our test on one face of a metal, it went from 0.8 to 1.9 N/m with the mesh and the thickness.", "The cut leaves half of one plane on each side, and a face that ends in a whole plane can have very different values.", "The cut breaks 4.9 In–As (2.64 Å), 3.7 Mg–As (2.60 Å) and 1.2 Sn–As (2.61 Å) bonds per nm², for the two new faces together.", "The slab's two sides differ, so its energy and stress are their means, and any pair of numbers is in the order of the terminations.", "The slab is bare and stoichiometric. A learned potential (PET-OMat) chose its cut and starting positions, from which r²SCAN+rVV10 relaxed it, with its middle held. A reconstruction may have been missed.", "The values leave out spin–orbit coupling."], "caution": "Some of these results are doubtful; see the notes after them.", "structure": {"cell": {"a": 6.075, "c": 12.02}, "sites": [["Mg", "2a", 0, 0, 0], ["In", "4d", 0, 0.5, 0.25], ["Sn", "2b", 0, 0, 0.5], ["As", "8i", 0.2493, 0.2493, 0.1229]], "relaxed_in": "r²SCAN+rVV10", "starting_structure": "a calculated one, made by putting other elements into a structure from the Materials Project or the Crystallography Open Database and relaxing it with the learned potential PET-OMat", "slab": {"atoms": 64, "thickness_A": 21.7, "surface_cell": {"a": 6.07, "b": 13.47, "gamma": 90.0}}}, "values": {"mean_surface_energy_J_per_m2": 0.94, "ionisation_energy_eV": null, "electron_affinity_eV": null, "mean_tensile_surface_stress_averaged_over_directions_N_per_m": 1.1, "outer_atoms_move_out_from_slab_middle_A": [{"As": -0.29}, {"As": -0.33}]}, "ground_state": {"method": "r²SCAN+rVV10", "program": "dft", "energy_above_hull_meV_per_atom": 0, "magnetic_order": "none"}, "notes_on_the_results": {"notes": ["Once relaxed, the slab seems to have an electric field inside, which tilts its levels from one face to the other. So its levels are unreliable, and aren't given as values.", "Relaxing forms new As–As bonds of 2.61 Å.", "It moves Mg atoms by up to 1.6 Å, so the values are of a face that has rearranged, and may no longer end as it was cut.", "The slab has no gap, because its faces have states of their own or charge passes between them. Moments or a larger reconstruction could open a gap and lower the energy.", "Another cut of this face gives 0.95 J/m², as the mean of its two sides.", "Another cut of this face gives 0.96 J/m².", "The remaining notes are on the crystal's structure and ground state.", "At its size, the gap in r²SCAN+rVV10 is typically 20 to 40% too narrow, by our tests, and can be under half the real one."]}, "run_times": {"this_property": ["The learned potential PET-OMat, first guess at the structure, which DFT may not use (8 atoms): 8 s on 4 vCPUs (AMD EPYC).", "The learned potential PET-OMat, screening and relaxations of candidate slabs, 3 runs (at most 128 atoms): from 72 s (1 face) to 5.3 min (13 faces) on 16 vCPUs, summing to 7.8 min.", "r²SCAN+rVV10 single point, 28 runs: from 14 s (16 atoms, 96 k-points) to 4.5 min (64 atoms, 45 k-points, cell with vacuum) on 16 vCPUs (AMD EPYC), summing to 42 min.", "r²SCAN+rVV10 single point, 6 runs: from 17 s (8 atoms, 128 k-points) to 97 s (24 atoms, 16 k-points, cell with vacuum) on 4 vCPUs, summing to 4.0 min.", "r²SCAN+rVV10 relaxation in a fixed cell (24 atoms, 9 k-points, cell with vacuum, 5 steps): 55 s on 4 vCPUs (AMD EPYC).", "r²SCAN+rVV10 relaxation in a fixed cell, 10 runs (cell with vacuum): from 28 s (32 atoms, 16 k-points, 2 steps) to 4.3 min (64 atoms, 18 k-points, 6 steps) on 16 vCPUs (AMD EPYC), summing to 17 min.", "r²SCAN+rVV10 single point with band energies, 4 runs (cell with vacuum): from 41 s (32 atoms, 25 k-points, bands at 16 k-points) to 2.2 min (64 atoms, 15 k-points, bands at 14 k-points) on 16 vCPUs (AMD EPYC), summing to 5.9 min.", "r²SCAN+rVV10 single point with band energies (8 atoms, 75 k-points, bands at 1 k-point): 9 s on 4 vCPUs (AMD EPYC).", "HSE06 single point (8 atoms, 75 k-points): 28 s on 16 vCPUs (AMD EPYC).", "HSE06 single point, 2 runs (24 atoms, 9 k-points, cell with vacuum): 7.1 to 10 min each on 16 vCPUs (AMD EPYC).", "HSE06 single point, 3 runs (48 atoms, cell with vacuum): from 30 min (6 k-points) to 63 min (8 k-points) on 32 vCPUs (AMD EPYC), summing to 2.3 h.", "Together these used 96 vCPU-hours.", "These runs were for 7 cuts of its faces together."]}}